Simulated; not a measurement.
{"formula": "SrSi2B2O8", "space_group": "Pnma", "property": "Bader charges", "method": {"name": "r²SCAN, with Bader's analysis of the density", "program": "our DFT code", "known_error": "In our tests on over 100 crystals, our DFT code's and VASP's mean charges of an element differed by 0.01 e in the median, and by about 0.3 e at most, in perchlorates, where our DFT code's match a calculation with all the electrons."}, "notes": ["Sites are numbered by element in the order of the structure's list, and are given only where an element's atoms differ by 0.05 e or more.", "A Bader charge is not an oxidation state: in a salt it's usually smaller, and in an alloy it also counts how the atoms share the space.", "Our own script averages the atoms' charges, and gives any maximum of the density on a bond between two like atoms of a non-metal or metalloid to those atoms.", "The remaining notes are on the crystal's structure and ground state.", "The gap in r²SCAN is typically 20 to 30% too narrow, by our tests."], "values": {"mean_charges_e": {"Sr": 1.7, "Si": 3.34, "B": 2.46, "O": -1.66}, "charges_of_unlike_sites_e": {"O1": -1.64, "O2": -1.69, "O3": -1.67, "O4": -1.65, "O5": -1.66}, "mean_basin_volumes_Å3": {"Sr": 17.2, "Si": 2.7, "B": 1.1, "O": 14.9}}, "structure": {"cell": {"a": 8.154, "b": 7.93, "c": 8.94}, "sites": [["Sr", "4c", 0.1127, 0.25, 0.0786], ["Si", "8d", 0.0611, 0.059, 0.6914], ["B", "8d", 0.235, 0.0819, 0.4158], ["O", "4c", 0.3048, 0.25, 0.4124], ["O", "4c", 0.4924, 0.25, 0.8268], ["O", "8d", 0.0895, 0.0726, 0.3213], ["O", "8d", 0.1344, 0.0359, 0.8594], ["O", "8d", 0.2007, 0.0176, 0.568]], "relaxed_in": "r²SCAN", "starting_structure": "a measured one from the Crystallography Open Database"}, "ground_state": {"method": "r²SCAN", "program": "our DFT code", "energy_above_hull_meV_per_atom": 0, "magnetic_order": "none"}, "run_times": {"this_property": ["Our DFT code, r²SCAN single point with Bader charges (52 atoms, 72 k-points): 40 s on 16 vCPUs (AMD EPYC)."]}}